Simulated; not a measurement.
{"formula": "ZrTi5Ga3", "space_group": "P6_3/mcm", "property": "a calculation that gave no result", "of": {"calculation": "magnetocrystalline anisotropy", "settings": {"functional": "r2SCAN", "self-consistent": false}}, "method": {"name": "magnetocrystalline anisotropy, for the crystal as relaxed in r²SCAN", "program": "dft"}, "notes": ["The remaining notes are on the crystal's structure and ground state.", "r²SCAN can give a metal moments that are too large, or that the real one lacks, and can choose the wrong order."], "structure": {"cell": {"a": 7.901, "c": 5.584}, "sites": [["Zr", "2b", 0, 0, 0], ["Ti", "4d", "1/3", "2/3", 0], ["Ti", "6g", 0.3399, 0, 0.25], ["Ga", "6g", 0.6659, 0, 0.25]], "relaxed_in": "r²SCAN", "starting_structure": "a calculated one from the Alexandria database"}, "ground_state": {"method": "r²SCAN", "program": "dft", "energy_above_hull_meV_per_atom": 36, "magnetic_order": "antiferromagnetic"}, "notes_on_the_results": {"notes": ["The anisotropy is not settled, since the spins' response to spin–orbit coupling could not be solved."]}, "run_times": {"this_calculation": ["r²SCAN single point with force-theorem magnetic anisotropy, stopped by an error (18 atoms, 175 k-points, spin-polarised): 1.7 min on 16 vCPUs (AMD EPYC)."]}}